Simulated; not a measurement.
{"material": "AlN/Al₀.₅Ga₀.₅N on AlN(0001)", "family": "junctions of wurtzite nitrides and oxides", "design": {"substrate": "AlN", "face": "0001", "first": "AlN", "second": "Al0.5Ga0.5N"}, "junction": "AlN/Al₀.₅Ga₀.₅N on AlN(0001)", "substrate": "AlN", "face": "0001", "method": "VASP. Each layer is strained to the substrate's lattice and relaxed in r²SCAN+rVV10. Its band edges are HSE06's, plus the shift that spin–orbit coupling gives the valence edge in r²SCAN. A superlattice of the two, relaxed in r²SCAN, lines them up. An alloy's conduction edge is the centre of its lowest unfolded valley.", "check_against_measurements": {"summary": "Against ten measured wurtzite junctions, all with GaN or ZnO as one side, changes in the barrier for holes were worse than predicting none. That comes from ScAlN on GaN, which missed a second-hand value (Jin et al., 2020, as quoted by Lonergan et al., 2026) by 0.79 eV. Our DFT code gives the same barrier within 0.01, and the cause is unchecked. Scandium was left out of these rules after that was seen. The other nine missed by 0.07 on average, where their measured barriers average only 0.11 and none is over 0.25, so they miss the bar too. Of four barriers for electrons, two came out at about half the measured value, and one at over twice it. Larger barriers are unchecked, and the gaps weren't scored.", "properties": {"barrier for electrons": {"bar": "missed, with only four measured junctions against the six needed, which were 0.18 eV off on barriers that average 0.33", "least_change_taken_as_resolved": "0.35 eV"}, "barrier for holes": {"bar": "missed, with an error in a change of 0.25 eV, or 0.09 without one junction with scandium, where predicting no change has 0.17 and the bar is half of that", "least_change_taken_as_resolved": "0.35 eV"}}, "failed": {"barrier for holes, counting one junction with scandium, which was then left out of the family": "an error in a change of 0.25 eV, against a bar of 0.09 and 0.17 for predicting no change"}}, "limits": "The atoms are at rest and the interfaces abrupt. Each layer is taken as coherent and uniform, whether or not it could be grown so. This method's gaps are mostly too small, by up to about 0.3 eV in cubic III–V compounds, 0.5 in cubic II–VI ones and 0.9 in ZnO, so it can close a narrow gap that is really open. On this polar face the layers' polarisation gives them fields. The barriers are the steps at the interfaces, without those. An alloy's small cell can split its top valence bands without any strain, which lifts its valence edge. The small cell also mixes the valleys, so the conduction edge can lie 0.3 eV above the cell's lowest level, and is then uncertain by about 0.1. The line-up is the mean over two cuts of the alloy's cell, of which the first is shown.", "definition": "A barrier is the step in energy that a carrier meets in passing from the first layer into the second, as the mean of the superlattice's two interfaces. For electrons it is the second layer's conduction edge less the first's, and for holes the first layer's valence edge less the second's.", "barriers_eV": {"HSE06": {"electrons": -0.822, "holes": -0.445}, "HSE06 with spin–orbit coupling": {"electrons": -0.822, "holes": -0.447}}, "alignment_as_calculated": "of type I, with both carriers in the second layer", "fields_along_0001_in_the_superlattices_layers_MV_per_cm": [3.2, -3.4], "first_layer": {"material": "AlN", "cell": "four atoms", "unstrained_a_by_Vegards_law_A": 3.102, "mean_strain_in_plane_percent": 0.0, "strain_along_growth_axis_percent": 0.0, "mean_tensile_stress_in_plane_GPa": 0.0, "mean_bond_lengths_A": {"Al–N": 1.888}, "band_gap_eV": {"HSE06": 5.637, "HSE06 with spin–orbit coupling": 5.636}, "HSE06_valleys_above_conduction_edge_eV": {"Γ": [-0.0], "U": [0.67, 0.67, 0.67], "K": [0.71], "M": [1.55, 1.55, 1.55]}, "r2SCAN_splitting_of_top_two_valence_bands_eV": 0.223, "structure_before_relaxing": {"cell_A": [[3.102, 0.0, 0.0], [-1.551, 2.686, 0.0], [0.0, 0.0, 4.97]], "symbols": ["Al", "N", "Al", "N"], "positions_A": [[-0.0, 1.791, 1.242], [-0.0, 1.791, 3.106], [1.551, 0.895, 3.728], [1.551, 0.895, 0.621]]}, "structure_after_relaxing": {"cell_A": [[3.102, 0.0, 0.0], [-1.551, 2.686, 0.0], [0.0, 0.0, 4.97]], "symbols": ["Al", "N", "Al", "N"], "positions_A": [[0.0, 1.791, 1.226], [-0.0, 1.791, 3.123], [1.551, 0.895, 3.711], [1.551, 0.895, 0.638]]}}, "second_layer": {"material": "Al0.5Ga0.5N", "cell": "one special quasirandom structure of 32 atoms", "unstrained_a_by_Vegards_law_A": 3.142, "mean_strain_in_plane_percent": -1.27, "strain_along_growth_axis_percent": 0.79, "mean_tensile_stress_in_plane_GPa": -6.0, "mean_bond_lengths_A": {"Al–N": 1.881, "Ga–N": 1.932}, "band_gap_eV": {"HSE06": 4.369, "HSE06 with spin–orbit coupling": 4.367}, "HSE06_valleys_above_conduction_edge_eV": {"Γ": [0.0], "U": [1.34, 1.36, 1.35], "K": [1.73], "M": [2.31, 2.36, 2.34]}, "r2SCAN_splitting_of_top_two_valence_bands_by_strain_and_the_cells_low_symmetry_eV": 0.024, "structure_before_relaxing": {"cell_A": [[6.204, 0.0, 0.0], [-3.102, 5.373, 0.0], [0.0, 0.0, 10.23]], "symbols": ["Al", "N", "Al", "N", "Ga", "N", "Ga", "N", "Al", "N", "Al", "N", "Ga", "N", "Ga", "N", "Al", "N", "Ga", "N", "Al", "N", "Ga", "N", "Ga", "N", "Al", "N", "Ga", "N", "Al", "N"], "positions_A": [[-0.0, 1.791, 1.279], [-0.0, 1.791, 3.197], [1.551, 0.895, 3.836], [1.551, 0.895, 0.639], [-0.0, 1.791, 6.394], [-0.0, 1.791, 8.312], [1.551, 0.895, 8.952], [1.551, 0.895, 5.755], [-1.551, 4.477, 1.279], [-1.551, 4.477, 3.197], [-0.0, 3.582, 3.836], [-0.0, 3.582, 0.639], [-1.551, 4.477, 6.394], [-1.551, 4.477, 8.312], [-0.0, 3.582, 8.952], [-0.0, 3.582, 5.755], [3.102, 1.791, 1.279], [3.102, 1.791, 3.197], [4.653, 0.895, 3.836], [4.653, 0.895, 0.639], [3.102, 1.791, 6.394], [3.102, 1.791, 8.312], [4.653, 0.895, 8.952], [4.653, 0.895, 5.755], [1.551, 4.477, 1.279], [1.551, 4.477, 3.197], [3.102, 3.582, 3.836], [3.102, 3.582, 0.639], [1.551, 4.477, 6.394], [1.551, 4.477, 8.312], [3.102, 3.582, 8.952], [3.102, 3.582, 5.755]]}, "structure_after_relaxing": {"cell_A": [[6.204, 0.0, 0.0], [-3.102, 5.373, 0.0], [0.0, 0.0, 10.232]], "symbols": ["Al", "N", "Al", "N", "Ga", "N", "Ga", "N", "Al", "N", "Al", "N", "Ga", "N", "Ga", "N", "Al", "N", "Ga", "N", "Al", "N", "Ga", "N", "Ga", "N", "Al", "N", "Ga", "N", "Al", "N"], "positions_A": [[0.003, 1.789, 1.298], [0.032, 1.808, 3.186], [1.555, 0.896, 3.806], [1.553, 0.894, 0.707], [0.01, 1.792, 6.377], [0.005, 1.792, 8.314], [1.558, 0.897, 8.981], [1.589, 0.913, 5.702], [-1.559, 4.475, 1.295], [-1.557, 4.477, 3.196], [-0.007, 3.581, 3.807], [-0.036, 3.563, 0.695], [-1.553, 4.479, 6.377], [-1.585, 4.462, 8.326], [-0.005, 3.584, 8.981], [-0.002, 3.583, 5.691], [3.099, 1.798, 1.286], [3.068, 1.815, 3.171], [4.648, 0.903, 3.831], [4.652, 0.936, 0.687], [3.093, 1.796, 6.38], [3.095, 1.831, 8.276], [4.644, 0.903, 8.963], [4.618, 0.915, 5.775], [1.561, 4.472, 1.291], [1.556, 4.44, 3.235], [3.109, 3.576, 3.823], [3.141, 3.559, 0.623], [1.554, 4.467, 6.387], [1.583, 4.456, 8.342], [3.106, 3.574, 8.96], [3.105, 3.54, 5.709]]}}, "superlattice_before_relaxing": {"cell_A": [[6.204, 0.0, 0.0], [-3.102, 5.373, 0.0], [0.0, 0.0, 30.258]], "symbols": ["Al", "N", "Al", "N", "Al", "N", "Al", "N", "Al", "N", "Al", "N", "Al", "N", "Al", "N", "Al", "N", "Al", "N", "Al", "N", "Al", "N", "Al", "N", "Al", "N", "Al", "N", "Al", "N", "Al", "N", "Al", "N", "Al", "N", "Al", "N", "Al", "N", "Al", "N", "Al", "N", "Al", "N", "Al", "N", "Al", "N", "Ga", "N", "Ga", "N", "Al", "N", "Al", "N", "Ga", "N", "Ga", "N", "Al", "N", "Ga", "N", "Al", "N", "Ga", "N", "Ga", "N", "Al", "N", "Ga", "N", "Al", "N", "Al", "N", "Al", "N", "Al", "N", "Al", "N", "Al", "N", "Ga", "N", "Ga", "N", "Al", "N"], "positions_A": [[-0.0, 1.791, 1.226], [-0.0, 1.791, 3.123], [1.551, 0.895, 3.711], [1.551, 0.895, 0.638], [-0.0, 1.791, 6.196], [-0.0, 1.791, 8.093], [1.551, 0.895, 8.681], [1.551, 0.895, 5.608], [-0.0, 1.791, 11.166], [-0.0, 1.791, 13.063], [1.551, 0.895, 13.651], [1.551, 0.895, 10.578], [-1.551, 4.477, 1.226], [-1.551, 4.477, 3.123], [-0.0, 3.582, 3.711], [-0.0, 3.582, 0.638], [-1.551, 4.477, 6.196], [-1.551, 4.477, 8.093], [-0.0, 3.582, 8.681], [-0.0, 3.582, 5.608], [-1.551, 4.477, 11.166], [-1.551, 4.477, 13.063], [-0.0, 3.582, 13.651], [-0.0, 3.582, 10.578], [3.102, 1.791, 1.226], [3.102, 1.791, 3.123], [4.653, 0.895, 3.711], [4.653, 0.895, 0.638], [3.102, 1.791, 6.196], [3.102, 1.791, 8.093], [4.653, 0.895, 8.681], [4.653, 0.895, 5.608], [3.102, 1.791, 11.166], [3.102, 1.791, 13.063], [4.653, 0.895, 13.651], [4.653, 0.895, 10.578], [1.551, 4.477, 1.226], [1.551, 4.477, 3.123], [3.102, 3.582, 3.711], [3.102, 3.582, 0.638], [1.551, 4.477, 6.196], [1.551, 4.477, 8.093], [3.102, 3.582, 8.681], [3.102, 3.582, 5.608], [1.551, 4.477, 11.166], [1.551, 4.477, 13.063], [3.102, 3.582, 13.651], [3.102, 3.582, 10.578], [0.003, 1.789, 16.208], [0.032, 1.808, 18.096], [1.555, 0.896, 18.717], [1.553, 0.894, 15.618], [0.01, 1.792, 21.287], [0.005, 1.792, 23.225], [1.558, 0.897, 23.891], [1.589, 0.913, 20.612], [-1.559, 4.475, 16.205], [-1.557, 4.477, 18.107], [-0.007, 3.581, 18.718], [-0.036, 3.563, 15.605], [-1.553, 4.479, 21.287], [-1.585, 4.462, 23.237], [-0.005, 3.584, 23.892], [-0.002, 3.583, 20.601], [3.099, 1.798, 16.197], [3.068, 1.815, 18.081], [4.648, 0.903, 18.742], [4.652, 0.936, 15.597], [3.093, 1.796, 21.291], [3.095, 1.831, 23.187], [4.644, 0.903, 23.874], [4.618, 0.915, 20.685], [1.561, 4.472, 16.202], [1.556, 4.44, 18.145], [3.109, 3.576, 18.733], [3.141, 3.559, 15.533], [1.554, 4.467, 21.297], [1.583, 4.456, 23.253], [3.106, 3.574, 23.87], [3.105, 3.54, 20.62], [0.003, 1.789, 26.44], [0.032, 1.808, 28.328], [1.555, 0.896, 28.948], [1.553, 0.894, 25.849], [-1.559, 4.475, 26.437], [-1.557, 4.477, 28.339], [-0.007, 3.581, 28.95], [-0.036, 3.563, 25.837], [3.099, 1.798, 26.429], [3.068, 1.815, 28.313], [4.648, 0.903, 28.974], [4.652, 0.936, 25.829], [1.561, 4.472, 26.434], [1.556, 4.44, 28.377], [3.109, 3.576, 28.965], [3.141, 3.559, 25.765]]}, "superlattice_after_relaxing": {"cell_A": [[6.204, 0.0, 0.0], [-3.102, 5.373, 0.0], [0.0, 0.0, 30.258]], "symbols": ["Al", "N", "Al", "N", "Al", "N", "Al", "N", "Al", "N", "Al", "N", "Al", "N", "Al", "N", "Al", "N", "Al", "N", "Al", "N", "Al", "N", "Al", "N", "Al", "N", "Al", "N", "Al", "N", "Al", "N", "Al", "N", "Al", "N", "Al", "N", "Al", "N", "Al", "N", "Al", "N", "Al", "N", "Al", "N", "Al", "N", "Ga", "N", "Ga", "N", "Al", "N", "Al", "N", "Ga", "N", "Ga", "N", "Al", "N", "Ga", "N", "Al", "N", "Ga", "N", "Ga", "N", "Al", "N", "Ga", "N", "Al", "N", "Al", "N", "Al", "N", "Al", "N", "Al", "N", "Al", "N", "Ga", "N", "Ga", "N", "Al", "N"], "positions_A": [[0.007, 1.794, 1.218], [0.004, 1.792, 3.112], [1.551, 0.894, 3.712], [1.552, 0.896, 0.599], [-0.001, 1.791, 6.2], [-0.001, 1.791, 8.094], [1.551, 0.896, 8.691], [1.551, 0.894, 5.605], [0.001, 1.79, 11.184], [0.001, 1.79, 13.078], [1.55, 0.894, 13.681], [1.551, 0.896, 10.584], [-1.55, 4.478, 1.208], [-1.551, 4.478, 3.106], [-0.0, 3.582, 3.71], [-0.002, 3.58, 0.605], [-1.551, 4.477, 6.202], [-1.551, 4.477, 8.096], [0.0, 3.582, 8.693], [-0.001, 3.582, 5.604], [-1.551, 4.479, 11.182], [-1.551, 4.48, 13.074], [-0.005, 3.581, 13.675], [0.001, 3.582, 10.587], [3.095, 1.793, 1.221], [3.098, 1.792, 3.114], [4.653, 0.895, 3.703], [4.653, 0.898, 0.666], [3.103, 1.791, 6.2], [3.102, 1.791, 8.095], [4.653, 0.895, 8.694], [4.653, 0.895, 5.6], [3.101, 1.79, 11.184], [3.1, 1.789, 13.078], [4.653, 0.899, 13.677], [4.653, 0.895, 10.588], [1.55, 4.47, 1.214], [1.551, 4.474, 3.11], [3.102, 3.582, 3.709], [3.105, 3.579, 0.611], [1.551, 4.478, 6.2], [1.551, 4.478, 8.095], [3.101, 3.582, 8.694], [3.103, 3.582, 5.604], [1.55, 4.478, 11.188], [1.55, 4.478, 13.086], [3.106, 3.581, 13.674], [3.101, 3.582, 10.588], [0.003, 1.791, 16.186], [0.033, 1.809, 18.086], [1.555, 0.896, 18.705], [1.55, 0.893, 15.583], [0.01, 1.792, 21.28], [0.005, 1.791, 23.227], [1.559, 0.897, 23.886], [1.589, 0.914, 20.61], [-1.552, 4.479, 16.193], [-1.553, 4.478, 18.102], [-0.008, 3.58, 18.71], [-0.037, 3.563, 15.566], [-1.554, 4.479, 21.278], [-1.586, 4.461, 23.239], [-0.005, 3.584, 23.885], [-0.002, 3.583, 20.601], [3.098, 1.792, 16.18], [3.067, 1.812, 18.073], [4.648, 0.905, 18.728], [4.653, 0.935, 15.571], [3.094, 1.797, 21.281], [3.096, 1.832, 23.188], [4.644, 0.902, 23.872], [4.618, 0.915, 20.683], [1.552, 4.475, 16.194], [1.552, 4.441, 18.144], [3.109, 3.576, 18.716], [3.138, 3.564, 15.562], [1.556, 4.467, 21.288], [1.585, 4.456, 23.256], [3.106, 3.574, 23.87], [3.105, 3.54, 20.613], [0.004, 1.791, 26.439], [0.035, 1.811, 28.334], [1.552, 0.895, 28.953], [1.554, 0.893, 25.857], [-1.557, 4.474, 26.439], [-1.555, 4.475, 28.35], [-0.007, 3.579, 28.963], [-0.036, 3.563, 25.841], [3.099, 1.798, 26.434], [3.067, 1.816, 28.33], [4.653, 0.903, 28.973], [4.652, 0.936, 25.839], [1.56, 4.47, 26.436], [1.554, 4.437, 28.388], [3.109, 3.579, 28.973], [3.141, 3.558, 25.775]]}, "run_times": ["r²SCAN+rVV10 relaxation of a strained layer in VASP, 2 runs (4 to 32 atoms): 98 to 785 s each on 16 vCPUs (AMD EPYC, Intel Xeon).", "r²SCAN and HSE06 levels of a strained layer in VASP, 2 runs (4 to 32 atoms): 66 to 1,440 s each on 16 vCPUs (AMD EPYC).", "r²SCAN levels of a strained layer, without and with spin–orbit coupling, in VASP, 2 runs (4 to 32 atoms): 37 to 1,133 s each on 16 vCPUs (Intel Xeon).", "r²SCAN relaxation of the superlattice in VASP, 2 runs (96 atoms): 596 to 794 s each on 60 vCPUs (AMD EPYC, Intel Xeon)."]}